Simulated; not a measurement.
{"title": "The residual resistivity of Al3Ti (D022) with a long-range order of 0.50", "composition, at.%": {"Ti": 25.0, "Al": 75.0}, "the perfect crystal": "Al3Ti (D022), I4/mmm (139)", "series": ["The residual resistivity of Al3Ti (D022) as it loses its order", "The residual resistivity of aluminides with a long-range order of about 0.5"], "method": "The Kubo–Greenwood formula, summed by our own script on the levels and velocities of plane-wave PAW DFT in VASP 6.6.1, in PBEsol, r²SCAN and LDA, all on structures that PBEsol relaxed at 400 eV on 2×2×2 k-points. Each method has one self-consistent run on each cell, on 8 other inequivalent k-points, at 400 eV, with a Gaussian smearing of 0.1 eV and the PBE PAW datasets Al and Ti_pv. The moments are collinear and began parallel, but were free to turn over, and no other magnetic order was tried. Each spin's resistivity is fitted alone, and the two are combined in parallel, as if no spin flipped. PBEsol comes first, since r²SCAN tends to overestimate metals' moments. Since weak moments are easily lost, each run's charge first settled without spin, and moments of 1.2 μB on each Ti then had 20 steps of plain mixing, before Pulay's. The atoms' relaxation had no spin. The perfect crystal was run without spin. A periodic cell conducts perfectly by itself, so each one's conductivity, as a mean over directions, was summed with an added scattering rate η of 0.1 to 0.5 eV (a Lorentzian's half width), and fitted to 1/(ρ + aη) + cη. The result is the cells' mean ρ, and the extrapolation is our own. The atoms are at rest, so it leaves out phonons, as well as grain boundaries, surfaces, spin–orbit coupling and localisation beyond the cell.", "structures found by": "Three supercells of different shapes each had 48 Ti and 144 Al sites. In each, 18 random atoms of each element swapped places. The long-range order is 1 less the shares of each element's sites that hold the other, so that 0 is random. Each cell was shaken and relaxed on the learned potential PET-MAD, and PBEsol then relaxed its atoms and its cell. The disorder is frozen in, and wasn't annealed. We didn't calculate whether the crystal would hold so much, or would hold it in this form, so a real film may instead have other defects, clusters or a second phase.", "our tests": "We compared about 680 of our results with about 3 defects for each 100 sites, in PBEsol, with the dilute limit by another method and program, which they needn't match exactly. In hosts with ample carriers, about 530 defects with no spin gave a median of 0.99 times that limit, with four fifths between 0.78 and 1.22 times, and all between 0.3 and 2.5. Another 70 weak scatterers, whose limit is under 5 µΩ·cm, gave 0.8 to 2.3 times, and 34 that were run with spin 0.2 to 1.9. In semimetals and other hosts with few carriers, 46 gave 0.1 to 3.3 times. That leaves out the cases that we call unresolved and ten whose guests lay in another place, and no larger amount was compared. The functionals share these errors, so their spread is no bound on them.", "lab check": "This method narrowly passed its lab check on crystals. r²SCAN (or PBEsol, for three with moments) was off by a factor of 1.32 on average, where our limit for passing is 1.35, against the measured residual resistivities of 21 crystals with 2 to 26% of vacancies or solutes. It gave 0.6 to 1.3 times the measured value, but 3.5 times for one nitride whose perfect crystal is unstable. It put in the right order all ten pairs that differ only in amount, and whose measured values differ by over 20%. None had interstitials or exchanged atoms, and none was of NiAl, TiN, Ru, Mo, Rh or Ir.", "doubts": ["Its moments began parallel, and its electrons' spins never flip. Unaligned moments or spin–orbit coupling could raise the value. r²SCAN tends to overestimate metals' moments.", "Some of these results are doubtful; see the notes after them."], "results": {"PBEsol": {"the residual resistivity, in µΩ·cm": 145, "the same from each cell alone, µΩ·cm": [143, 142, 149], "the same from η of 0.2 to 0.6 eV, µΩ·cm": 143, "the same for each spin alone, along the starting moments and against them, as a mean over the cells with spin, µΩ·cm": [290, 290], "the same for the perfect crystal, which should give zero, µΩ·cm": 2.6, "states at the Fermi level, per eV and atom": 0.57, "the perfect crystal's states there": 0.42, "energy over the perfect crystal, eV per atom": 0.164, "mean and largest size of an atom's moment, μB": [0.0, 0.0], "each cell's net moment and the sum of its atoms' moments' sizes, μB": [[0.0, 0.0], [0.0, 0.0], [0.0, 0.0]]}, "r²SCAN": {"the residual resistivity, in µΩ·cm": 147, "the same from each cell alone, µΩ·cm": [144, 146, 150], "the same from η of 0.2 to 0.6 eV, µΩ·cm": 145, "the same for each spin alone, along the starting moments and against them, as a mean over the cells with spin, µΩ·cm": [300, 290], "the same for the perfect crystal, which should give zero, µΩ·cm": 2.1, "states at the Fermi level, per eV and atom": 0.51, "the perfect crystal's states there": 0.4, "energy over the perfect crystal, eV per atom": 0.176, "mean and largest size of an atom's moment, μB": [0.01, 0.37], "each cell's net moment and the sum of its atoms' moments' sizes, μB": [[2.6, 2.8], [1.3, 1.7], [1.7, 1.8]]}, "LDA": {"the residual resistivity, in µΩ·cm": 145, "the same from each cell alone, µΩ·cm": [144, 142, 150], "the same from η of 0.2 to 0.6 eV, µΩ·cm": 143, "the same for each spin alone, along the starting moments and against them, as a mean over the cells with spin, µΩ·cm": [290, 290], "the same for the perfect crystal, which should give zero, µΩ·cm": 2.7, "states at the Fermi level, per eV and atom": 0.58, "the perfect crystal's states there": 0.43, "energy over the perfect crystal, eV per atom": 0.169, "mean and largest size of an atom's moment, μB": [0.0, 0.0], "each cell's net moment and the sum of its atoms' moments' sizes, μB": [[0.0, 0.0], [0.0, 0.0], [0.0, 0.0]]}}, "the methods' range, as % of their mean": 1, "each element's rough share of the states at the Fermi level within the atoms' spheres, in PBEsol, %": {"Ti": 85, "Al": 15}, "the relaxed cells, in PBEsol": {"density, g/cm³": 3.36, "the perfect crystal's density, g/cm³": 3.43, "swelling over the perfect crystal with as many sites, % by volume (unsure by 0.5 points or more)": 2.2, "the largest principal strain of any cell against the perfect crystal, at equal volumes, % (unsure by up to 2 points)": 5.5, "rms move of the atoms from their sites, Å": 0.08, "shortest and typical distance from an atom of the first element to the nearest of the second, Å": {"Ti–Ti": [2.74, 2.83], "Ti–Al": [2.68, 2.73], "Al–Al": [2.66, 2.76]}}, "the first cell": {"vectors, Å": [[-7.924, 7.955, -8.16], [3.953, 11.876, 8.116], [11.836, 3.97, -8.121]], "atoms, Å": [["Al", 3.92, 11.91, -12.12], ["Al", 3.86, 13.87, -14.22], ["Al", -5.95, 7.91, -6.09], ["Al", -2.01, 9.92, -8.04], ["Al", -2.04, 11.87, -10.15], ["Al", -0.05, 9.96, -10.24], ["Al", -3.93, 7.89, -4.05], ["Al", -3.96, 9.91, -6.1], ["Al", -1.93, 7.9, -2.0], ["Al", -0.01, 5.89, -2.01], ["Al", 0.0, 7.89, -4.06], ["Al", 1.92, 7.92, -6.09], ["Al", 1.94, 9.94, -8.08], ["Al", 1.95, 11.89, -10.18], ["Al", 11.79, 7.91, -4.07], ["Al", 11.81, 9.89, -6.2], ["Al", 1.96, 3.97, 2.02], ["Al", 1.93, 7.92, -2.05], ["Al", 3.96, 5.88, -1.98], ["Al", 3.95, 7.88, -4.04], ["Al", 4.0, 9.86, -6.07], ["Al", 5.91, 7.92, -6.14], ["Al", 5.92, 9.98, -8.19], ["Al", 7.9, 10.01, -10.16], ["Al", -3.94, 11.95, -4.1], ["Al", 3.92, 5.98, 1.94], ["Al", -2.03, 11.95, -6.14], ["Al", 5.89, 5.89, -4.09], ["Al", 5.94, 7.9, -2.03], ["Al", -0.03, 13.83, -10.2], ["Al", 7.91, 7.87, -8.18], ["Al", 7.91, 7.88, -4.05], ["Al", 7.88, 9.96, -6.16], ["Al", 9.89, 7.89, -6.14], ["Al", 2.0, 13.88, -8.13], ["Al", 2.04, 15.91, -10.19], ["Al", 3.89, 13.87, -10.17], ["Al", -1.99, 9.89, -4.07], ["Al", -1.96, 9.94, -0.01], ["Al", -2.0, 11.97, -2.04], ["Al", -0.07, 11.87, -8.06], ["Al", -0.12, 11.96, -4.1], ["Al", -0.04, 13.93, -6.09], ["Al", 1.95, 11.87, -6.06], ["Al", 11.87, 11.86, -4.14], ["Al", 1.98, 7.94, 1.93], ["Al", 1.94, 9.96, -4.08], ["Al", 1.95, 9.9, -0.09], ["Al", 1.96, 11.91, -2.08], ["Al", 4.0, 9.88, -2.09], ["Al", 5.9, 11.93, -6.08], ["Al", 5.9, 13.94, -12.18], ["Al", 5.82, 13.89, -8.1], ["Al", 5.88, 15.89, -10.13], ["Al", 7.9, 13.94, -10.14], ["Al", -5.93, 13.84, -4.11], ["Al", 5.89, 17.87, -8.13], ["Al", 13.8, 11.93, -2.03], ["Al", -3.95, 13.86, -2.01], ["Al", 3.91, 7.95, 4.06], ["Al", 3.92, 9.88, 1.97], ["Al", 5.87, 7.99, 1.99], ["Al", 5.92, 9.94, -0.04], ["Al", 5.98, 11.83, -2.08], ["Al", 7.96, 9.92, -2.05], ["Al", 7.92, 11.86, -4.12], ["Al", 7.83, 13.89, -6.09], ["Al", 9.9, 11.9, -6.18], ["Al", 7.92, 7.95, -0.02], ["Al", -0.08, 15.92, -4.08], ["Al", 7.85, 9.96, 2.02], ["Al", 1.94, 15.92, -6.07], ["Al", 9.92, 9.95, -0.02], ["Al", 9.92, 11.83, -2.08], ["Al", -1.97, 13.84, -0.04], ["Al", -1.99, 15.91, -2.1], ["Al", 11.84, 15.86, -4.1], ["Al", -0.02, 13.85, 1.98], ["Al", 1.95, 11.86, 2.0], ["Al", 1.97, 13.83, -4.01], ["Al", 1.91, 13.86, -0.04], ["Al", 1.92, 15.88, -2.06], ["Al", 3.96, 13.8, -2.04], ["Al", 3.91, 15.8, -4.01], ["Al", 3.94, 17.9, -6.1], ["Al", 5.86, 15.81, -6.07], ["Al", 5.92, 21.84, -8.14], ["Al", 13.82, 15.82, -2.06], ["Al", 3.96, 9.98, 6.07], ["Al", 3.94, 11.88, -0.02], ["Al", 3.96, 11.88, 4.01], ["Al", 3.93, 13.84, 2.0], ["Al", 5.93, 11.89, 1.99], ["Al", 5.96, 13.83, -0.04], ["Al", 5.93, 15.85, -2.07], ["Al", 7.94, 13.85, -2.09], ["Al", 7.91, 17.83, -6.14], ["Al", 9.88, 15.86, -6.08], ["Al", -2.0, 17.94, -0.05], ["Al", 5.91, 11.91, 6.06], ["Al", -0.09, 17.94, -2.11], ["Al", 7.83, 11.91, 3.98], ["Al", 7.87, 13.8, 1.99], ["Al", 9.87, 13.89, -4.13], ["Al", 9.87, 13.84, -0.02], ["Al", 9.85, 15.9, -2.1], ["Al", 11.89, 13.86, -2.04], ["Al", 3.89, 21.8, -6.1], ["Al", 5.93, 19.89, -6.14], ["Al", -0.03, 15.9, -0.08], ["Al", 7.87, 7.94, -12.14], ["Al", -3.94, 6.03, -6.09], ["Al", 1.93, 15.86, 1.99], ["Al", 1.94, 17.91, -4.1], ["Al", 1.96, 17.91, -0.04], ["Al", 1.92, 19.93, -2.1], ["Al", 3.9, 17.88, -2.05], ["Al", 1.95, 13.86, 4.07], ["Al", 9.87, 5.9, -8.2], ["Al", -1.96, 3.93, -2.02], ["Al", 0.06, 1.95, -2.03], ["Al", 3.94, 15.81, -0.03], ["Al", 0.0, 3.95, -4.09], ["Al", -0.01, 6.02, -6.08], ["Al", 5.89, 15.86, 1.99], ["Al", 5.9, 17.86, -4.08], ["Al", 1.91, 6.02, -8.17], ["Al", 1.96, 8.06, -10.16], ["Al", 7.92, 17.86, -2.06], ["Al", 7.94, 19.89, -8.15], ["Al", 7.89, 19.89, -4.08], ["Al", 7.89, 21.89, -6.13], ["Al", 9.88, 19.87, -6.12], ["Al", -5.94, 9.89, -8.12], ["Al", 1.97, 3.91, -2.02], ["Al", 3.89, 1.96, -2.04], ["Al", 7.86, 15.89, -0.02], ["Al", 3.89, 3.91, -4.09], ["Al", 3.86, 5.99, -6.14], ["Al", 5.9, 3.93, -6.14], ["Al", 5.91, 5.96, -8.14], ["Al", 5.88, 7.91, -10.15], ["Al", 7.91, 5.92, -6.09], ["Al", 1.96, 11.92, -14.21], ["Ti", 0.01, 0.05, 0.02], ["Ti", 9.78, 13.88, 4.0], ["Ti", -3.98, 8.0, -8.14], ["Ti", -1.98, 7.93, -6.06], ["Ti", -1.97, 5.84, -4.06], ["Ti", 9.84, 9.85, -8.13], ["Ti", -0.07, 8.0, -8.16], ["Ti", -0.04, 9.92, -5.99], ["Ti", 2.03, 9.97, -12.2], ["Ti", 3.99, 9.97, -10.13], ["Ti", 0.05, 3.83, 0.02], ["Ti", 2.0, 5.83, -4.02], ["Ti", 1.94, 5.91, -0.11], ["Ti", 3.89, 7.96, -8.13], ["Ti", 5.9, 9.89, -12.18], ["Ti", 5.95, 11.96, -10.21], ["Ti", -4.03, 11.84, -8.13], ["Ti", -1.96, 13.94, -8.11], ["Ti", 9.8, 5.97, -4.04], ["Ti", -0.02, 10.01, -2.14], ["Ti", -0.01, 8.0, -0.06], ["Ti", 0.08, 9.91, 2.06], ["Ti", 3.96, 11.91, -8.09], ["Ti", 4.02, 11.83, -4.14], ["Ti", 3.81, 13.91, -6.01], ["Ti", 3.94, 7.97, -0.09], ["Ti", 6.04, 9.81, -4.07], ["Ti", 7.84, 12.03, -8.14], ["Ti", 9.82, 9.84, -4.17], ["Ti", 11.89, 9.93, -2.11], ["Ti", -2.08, 14.04, -4.16], ["Ti", -0.02, 13.88, -2.09], ["Ti", -0.03, 11.86, -0.01], ["Ti", 3.95, 15.93, -8.08], ["Ti", 2.06, 9.9, 4.03], ["Ti", 5.89, 13.84, -4.0], ["Ti", 7.85, 15.84, -8.09], ["Ti", 7.86, 15.9, -4.15], ["Ti", 5.84, 9.91, 4.02], ["Ti", 7.94, 11.88, -0.04], ["Ti", 1.92, 19.84, -6.1], ["Ti", 3.9, 19.87, -8.12], ["Ti", 3.94, 19.85, -4.09], ["Ti", 5.87, 13.88, 3.98], ["Ti", 9.87, 17.94, -4.11], ["Ti", 11.81, 17.77, -2.08], ["Ti", 11.84, 15.82, -0.01], ["Ti", 7.85, 3.95, -4.13]]}, "notes_on_the_results": {"doubts": ["A cell changed its shape by 5%, which a film's surroundings might not allow."]}, "run_times": ["relaxations with the learned potential PET-MAD, and not DFT, 4 runs (192 atoms): 29 to 42 s each on 4 vCPUs (AMD EPYC, Intel Xeon).", "PBEsol relaxation, in VASP, 4 runs (192 atoms): 343 to 1,297 s each on 32 vCPUs (AMD EPYC, Intel Xeon).", "r²SCAN single point with optical matrix elements, in VASP, 6 runs (192 atoms): 886 to 9,736 s each on 32 vCPUs (AMD EPYC, Intel Xeon).", "PBEsol single point with optical matrix elements, in VASP, 6 runs (192 atoms): 822 to 8,908 s each on 32 vCPUs (AMD EPYC, Intel Xeon).", "LDA single point with optical matrix elements, in VASP, 6 runs (192 atoms): 709 to 5,918 s each on 32 vCPUs (AMD EPYC, Intel Xeon)."]}